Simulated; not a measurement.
{"formula": "Nb3Bi", "space_group": "Pm-3n", "property": "shifts of the vibrations at Γ with pressure", "method": {"name": "harmonic modes at Γ, from force constants by perturbation theory in r²SCAN, in cells with 2% less and more volume, with the shape and atoms relaxed", "program": "The DFT code, with our own scripts for the modes and their slopes", "known_error": "In our only test on a metal, Sb, the slope was nearly twice the measured one, while in 14 insulators without moments, half of 62 measured slopes, all under 10 cm⁻¹ per GPa, were met within 0.4."}, "notes": ["A Grüneisen parameter is −d ln ν/d ln V, and a slope is that times the frequency over the bulk modulus, both at zero pressure and 0 K.", "In our tests, two codes' Grüneisen parameters differed by up to 0.15 for lines above 170 cm⁻¹, and mostly by up to 0.4 for those from 90 to 150, and none under 90 was compared. For a line near 90 cm⁻¹ that pressure softens fast, they were −5.9 and −4.4.", "In our tests on 20 non-magnetic metals in r²SCAN, 1.5 times the k-points along each axis changed the highest line's Grüneisen parameter by 3% or less in 18, and by 10 and 14% in the other two.", "The k-points can move a metal's low modes far: in our tests a denser mesh raised one by half in one metal, and made a large imaginary one real in another.", "The vibrations are calculated without spin–orbit coupling, which can shift them with such heavy atoms."], "caution": "Some of these results are doubtful; see the notes after them.", "values": {"highest_mode_slope_cm-1_per_GPa": 3.5, "highest_mode_gruneisen_parameter": 2.83, "least_gruneisen_parameter_of_modes_from_50_cm-1": 1.4, "modes": [{"frequency_cm-1": 82, "symmetry": "T2u", "allowed_in": "neither Raman nor infrared", "gruneisen_parameter": 2.4, "slope_cm-1_per_GPa": 1.2, "kinetic_energy_and_motion": "Bi 71%, Nb 29%"}, {"frequency_cm-1": 135, "symmetry": "T1u", "allowed_in": "infrared", "gruneisen_parameter": 1.6, "slope_cm-1_per_GPa": 1.3, "kinetic_energy_and_motion": "Nb 73%, Bi 27%"}, {"frequency_cm-1": 142, "symmetry": "T1g", "allowed_in": "neither Raman nor infrared", "gruneisen_parameter": 1.4, "slope_cm-1_per_GPa": 1.2, "kinetic_energy_and_motion": "Nb 100%"}, {"frequency_cm-1": 163, "symmetry": "T2g", "allowed_in": "Raman", "gruneisen_parameter": 1.9, "slope_cm-1_per_GPa": 1.8, "kinetic_energy_and_motion": "Nb 100%"}, {"frequency_cm-1": 174, "symmetry": "T1u", "allowed_in": "infrared", "gruneisen_parameter": 1.81, "slope_cm-1_per_GPa": 1.9, "kinetic_energy_and_motion": "Nb 70%, Bi 30%; stretches Nb–Bi"}, {"frequency_cm-1": 192, "symmetry": "A2g", "allowed_in": "neither Raman nor infrared", "gruneisen_parameter": 3.35, "slope_cm-1_per_GPa": 3.8, "kinetic_energy_and_motion": "Nb 100%"}, {"frequency_cm-1": 196, "symmetry": "T2u", "allowed_in": "neither Raman nor infrared", "gruneisen_parameter": 2.2, "slope_cm-1_per_GPa": 2.6, "kinetic_energy_and_motion": "Nb 71%, Bi 29%; stretches Nb–Bi"}, {"frequency_cm-1": 209, "symmetry": "Eg", "allowed_in": "Raman", "gruneisen_parameter": 2.83, "slope_cm-1_per_GPa": 3.5, "kinetic_energy_and_motion": "Nb 100%"}], "bulk_modulus_GPa": 168}, "structure": {"cell": {"a": 5.354}, "sites": [["Nb", "6c", 0.25, 0, 0.5], ["Bi", "2a", 0, 0, 0]], "relaxed_in": "r²SCAN", "starting_structure": "a calculated one from the Materials Project"}, "ground_state": {"method": "r²SCAN", "program": "dft", "energy_above_hull_meV_per_atom": 0, "magnetic_order": "none"}, "notes_on_the_results": {"notes": ["If it's really a metal, free electrons largely hide the infrared lines.", "A separate calculation of its harmonic spectrum, by frozen waves, found no imaginary mode at its own wavevectors."]}, "run_times": {"this_property": ["r²SCAN relaxation in a fixed cell, 3 runs (8 atoms, 9×9×9 k-mesh, 1 step): 6 to 7 s each on 16 vCPUs (AMD EPYC), summing to 19 s.", "r²SCAN DFPT Γ-point phonons with their ground state, 3 runs (8 atoms, 9×9×9 k-mesh): 2.7 to 2.9 min each on 16 vCPUs (AMD EPYC), summing to 8.3 min.", "Together these used 2.3 vCPU-hours."]}}